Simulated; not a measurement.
{"title": "Ga(CH₃)₃(g) → Ga(CH₃)₂* + CH₃*, at two bonded surface atoms (bare In and bare As) on InAs(110)", "sort": "dissociative adsorption", "process": "epitaxy on InAs from the vapour, or its doping, pretreatment or contamination", "equation": "Ga(CH₃)₃(g) → Ga(CH₃)₂* + CH₃*", "surface": "InAs(110): unreconstructed, and the face of cleavage rather than the usual one of growth. It is clean. The site is two bonded surface atoms (In and As), which are bare. In the equation, * marks a group on the surface.", "molecules": ["trimethylgallium"], "series": [{"series": "dissociative adsorption, as the crystal changes (reaction: Ga(CH₃)₃(g) → Ga(CH₃)₂* + CH₃*; face: (110); cover of the other sites: none; site: two bonded surface atoms)", "what_changes": "the crystal", "here": "InAs, at two bonded surface atoms (bare In and bare As)"}, {"series": "dissociative adsorption, as the reaction changes (crystal: InAs; face: (110); cover of the other sites: none; at two bonded surface atoms (bare In and bare As))", "what_changes": "the reaction", "here": "Ga(CH₃)₃(g) → Ga(CH₃)₂* + CH₃*"}, {"series": "dissociative adsorption, as the face changes (reaction: Ga(CH₃)₃(g) → Ga(CH₃)₂* + CH₃*; crystal: InAs; cover of the other sites: none)", "what_changes": "the face", "here": "(110), at two bonded surface atoms (bare In and bare As)"}], "method": {"slab": "The slab has 5 atomic layers, and was built at the bulk's r²SCAN+rVV10 lattice constants. Its lowest layer is held, as is the underside's ending of H. The top's reconstruction and cover were chosen, and weren't tested against others. For this record DFT relaxed all but the 24 held atoms of the slab's 72 (In₃₀As₃₀H₁₂), in a periodic cell of 12.90 by 12.17 Å at 90° (1.57 nm²) that is 27.5 Å high.", "dft": "Plane-wave PAW DFT in our DFT code, with a cutoff of 510 eV (around which the plane waves fade out), a 2×2 mesh of k-points shifted from Γ by 0.5 and 0.5 of a step, Gaussian smearing of 0.02 eV and a dipole correction. Each gas is one molecule in a box, at the same cutoff. Structures were converged on r²SCAN+rVV10's own forces, to 0.03 eV/Å unless a doubt says otherwise, by our optimiser, in which a learned potential only chooses the next point. Each energy is then a single point with a search for lower electronic states, magnetic ones included. The values in HSE06-D3(BJ), rev-vdW-DF2, RPBE and ωB97M-V are such single points on r²SCAN+rVV10's structures, and not those methods' own minima or saddles. RPBE has no dispersion term, so can put a state that dispersion binds, as it does a large adsorbed molecule, far too high.", "search": "Paths were searched with the potential PET-MAD (PET-MAD-S 1.6, learned from r²SCAN without spin), with D3(BJ) added. From 2 choices of reacting atoms it relaxed 101 poses with the bonds half made, tried to climb from 16 of them to saddles, and drove the bonds from 10 other starts, and found 16 paths, repeats included. The choices were of these sorts: Ga(CH₃)₂ goes to the In atom and CH₃ to the As atom; Ga(CH₃)₂ goes to the As atom and CH₃ to the In atom. 2 of the lowest paths were then tried in DFT. The record gives one that runs downhill from the gas if there is one, and otherwise the lowest, preferring those without side reactions. Each saddle has a negative curvature in DFT, and was followed down on both sides. A lower path, or another reaction altogether, may exist. Any barrier between the gas and the path's start wasn't searched for in DFT.", "zero_point_terms": "They are harmonic, from the vibrations of 19 atoms at and around the reacting bonds, with all the others held. Each is for r²SCAN+rVV10's own states, and needn't suit a method whose value is between others.", "warnings": "The optimiser's points go through the program's interface for dynamics, which can warn of a trajectory's energy whenever the search jumps to an unrelated structure. A real change of electronic state at a given structure shows against its single point, and is then listed as a doubt."}, "known_errors": ["This sort of step missed our check against measurements. Against 3 measured activation energies of hydrides' and HCl's sticking on Si(001) and Ge(001), with zero-point terms added and the lowest of our mechanisms for each, r²SCAN+rVV10 was off by 0.33 eV on average (98% of their mean size), and too low in each. On the same structures the error was 0.26 eV (77%) in HSE06-D3(BJ), 0.21 eV (62%) in rev-vdW-DF2, 0.19 eV (57%) in RPBE. An apparent activation energy of sticking is only a rough measure of the saddle's energy from the gas.", "In 94 random steps of this kind, a second search with two to four times the tries found a path more than 0.1 eV lower, or one with no barrier, in 6, where barriers averaged 1.0 eV. Six slower ones hadn't ended, and neither search can find a mechanism that wasn't among its routes.", "On our structures, mostly of non-metals, VASP's single points repeated 133 of r²SCAN+rVV10's barriers to 0.008 eV on average (1% of their mean size), and 159 reaction energies to 0.012 eV (1%). A finer k-mesh moved such values by under 0.01 eV on average (under 1%), and by 0.17 eV at most.", "Energies are electronic ones, extrapolated to no smearing, with no zero-point, thermal or entropy terms and no spin–orbit coupling. They hold for this slab and coverage, and the slab's size wasn't varied for this case."], "reacting_bonds": {"site_and_mechanism": "Ga(CH₃)₂ goes to the As atom and CH₃ to the In atom", "bonds_to_form": ["Ga73–As4", "C74–In8"], "bonds_to_break": ["Ga73–C74"]}, "outcome": "One saddle was found on the path.", "values": [{"quantity": "barrier", "definition": "The energy of the saddle less that of the adsorbed complex. The path itself starts 0.27 eV above the latter, and no barrier between those two was calculated.", "eV": {"r²SCAN+rVV10": 0.41, "HSE06-D3(BJ)": 0.43, "rev-vdW-DF2": 0.43, "RPBE": 0.34, "ωB97M-V": 0.35}, "agreement": "The slab's 4 methods with dispersion span 0.08 eV, or 20% of r²SCAN+rVV10's value.", "zero_point_term_to_add_eV": {"r²SCAN+rVV10": 0.0}}, {"quantity": "saddle's energy from the gas", "definition": "The energy of the saddle less that of the reactants apart. It's negative where the saddle lies below the gas's level.", "eV": {"r²SCAN+rVV10": -0.65, "HSE06-D3(BJ)": -0.76, "rev-vdW-DF2": -0.38, "RPBE": 0.47, "ωB97M-V": -0.66}, "agreement": "The slab's 4 methods with dispersion agree on the sign, and span 0.38 eV, or 58% of r²SCAN+rVV10's value. RPBE, without dispersion, has the opposite sign to r²SCAN+rVV10.", "zero_point_term_to_add_eV": {"r²SCAN+rVV10": 0.05}}, {"quantity": "reverse barrier", "definition": "The energy of the saddle less that of the path's end.", "eV": {"r²SCAN+rVV10": 0.5, "HSE06-D3(BJ)": 0.6, "rev-vdW-DF2": 0.52, "RPBE": 0.39, "ωB97M-V": 0.58}, "agreement": "The slab's 4 methods with dispersion span 0.10 eV, or 20% of r²SCAN+rVV10's value.", "zero_point_term_to_add_eV": {"r²SCAN+rVV10": 0.01}}, {"quantity": "largest rise", "definition": "Each method's own largest rise from one state to a later one, between the reactants and the products, among the states that it calculated. In r²SCAN+rVV10 it's from the adsorbed complex to the saddle.", "eV": {"r²SCAN+rVV10": 0.41, "HSE06-D3(BJ)": 0.43, "rev-vdW-DF2": 0.43, "RPBE": 0.47, "ωB97M-V": 0.35}, "agreement": "The slab's 4 methods with dispersion span 0.08 eV, or 20% of r²SCAN+rVV10's value.", "zero_point_term_to_add_eV": {"r²SCAN+rVV10": 0.0}}, {"quantity": "adsorption energy", "definition": "The energy of the adsorbed complex less that of the reactants apart. It's negative where the gas binds, before it reacts. Only places near the reacting sites were searched.", "eV": {"r²SCAN+rVV10": -1.06, "HSE06-D3(BJ)": -1.19, "rev-vdW-DF2": -0.81, "RPBE": 0.13, "ωB97M-V": -1.01}, "agreement": "The slab's 4 methods with dispersion agree on the sign, and span 0.38 eV, or 36% of r²SCAN+rVV10's value. RPBE, without dispersion, has the opposite sign to r²SCAN+rVV10.", "zero_point_term_to_add_eV": {"r²SCAN+rVV10": 0.05}}, {"quantity": "reaction energy", "definition": "The energy of the path's end less that of the reactants apart. It's negative where the step releases energy. The product is the minimum in which this path ends, and may not be the lowest.", "eV": {"r²SCAN+rVV10": -1.14, "HSE06-D3(BJ)": -1.36, "rev-vdW-DF2": -0.9, "RPBE": 0.08, "ωB97M-V": -1.24}, "agreement": "The slab's 4 methods with dispersion agree on the sign, and span 0.46 eV, or 40% of r²SCAN+rVV10's value. RPBE, without dispersion, has the opposite sign to r²SCAN+rVV10.", "zero_point_term_to_add_eV": {"r²SCAN+rVV10": 0.04}}], "rate_constants": {"about": "log₁₀ of rates in s⁻¹ over one saddle at one site, by harmonic transition-state theory. Each takes its method's energies, and r²SCAN+rVV10's quantum vibrations of the atoms that the zero-point terms cover, with those under 50 cm⁻¹ raised to that. The spread is that of the methods with dispersion. It isn't the whole error, since tunnelling, other paths, anharmonic motion and the other atoms' entropy are left out. None is given where a barrier is too low for the theory, or from a molecule that the method binds by under 3kT. They haven't been checked against measurements, and aren't rates of growth or etching.", "tables": [{"of": "From the gas over the saddle. It's for a free site and an ideal gas at 1 Torr, and holds while adsorbed molecules mostly desorb again. None is given where they would mostly fill the site.", "rates": [{"celsius": 400, "log10_per_second": {"r²SCAN+rVV10": 3.7, "HSE06-D3(BJ)": 4.6, "rev-vdW-DF2": 1.7, "RPBE": -4.7, "ωB97M-V": 3.8}, "spread_in_decades": 2.9}, {"celsius": 550, "log10_per_second": {"r²SCAN+rVV10": 3.0, "HSE06-D3(BJ)": 3.7, "rev-vdW-DF2": 1.4, "RPBE": -3.8, "ωB97M-V": 3.1}, "spread_in_decades": 2.3}, {"celsius": 700, "log10_per_second": {"r²SCAN+rVV10": 2.5, "HSE06-D3(BJ)": 3.1, "rev-vdW-DF2": 1.2, "RPBE": -3.2, "ωB97M-V": 2.6}, "spread_in_decades": 1.9}]}, {"of": "From the adsorbed complex over the saddle. The molecule can desorb instead, so this doesn't rank gases by how readily they react.", "rates": [{"celsius": 400, "log10_per_second": {"r²SCAN+rVV10": 9.4, "HSE06-D3(BJ)": 9.3, "rev-vdW-DF2": 9.2, "RPBE": null, "ωB97M-V": 9.8}, "spread_in_decades": 0.6}, {"celsius": 550, "log10_per_second": {"r²SCAN+rVV10": 10.0, "HSE06-D3(BJ)": 9.9, "rev-vdW-DF2": 9.8, "RPBE": null, "ωB97M-V": 10.3}, "spread_in_decades": 0.5}, {"celsius": 700, "log10_per_second": {"r²SCAN+rVV10": 10.4, "HSE06-D3(BJ)": 10.3, "rev-vdW-DF2": 10.3, "RPBE": null, "ωB97M-V": 10.7}, "spread_in_decades": 0.4}]}, {"of": "Backwards from the path's end over the saddle.", "rates": [{"celsius": 400, "log10_per_second": {"r²SCAN+rVV10": 8.2, "HSE06-D3(BJ)": 7.4, "rev-vdW-DF2": 8.0, "RPBE": 9.0, "ωB97M-V": 7.5}, "spread_in_decades": 0.8}, {"celsius": 550, "log10_per_second": {"r²SCAN+rVV10": 8.9, "HSE06-D3(BJ)": 8.2, "rev-vdW-DF2": 8.7, "RPBE": 9.5, "ωB97M-V": 8.3}, "spread_in_decades": 0.7}, {"celsius": 700, "log10_per_second": {"r²SCAN+rVV10": 9.3, "HSE06-D3(BJ)": 8.8, "rev-vdW-DF2": 9.2, "RPBE": 9.9, "ωB97M-V": 8.9}, "spread_in_decades": 0.5}]}]}, "states": {"about": "All of these are r²SCAN+rVV10's, unless a key names another method. An atom's number is its place in the cell, and a bonded neighbour is any atom within about 1.3 times the sum of the covalent radii, which at a saddle can be a mere contact. Energies count from the surface before the step, with any arriving gas far away. An imaginary wavenumber is from DFT's curvature along a direction that the optimiser's model gave, so its size is a lower limit. A slab's gap and edges are those of the whole thin slab at its k-points, surface states and underside included, so they aren't the material's own. Those points omit Γ, so they can overstate even the slab's gap, and serve only to compare states. Where a molecule has no bound empty level, its LUMO is a state of its box. The dipole is the whole cell's, and is positive where its positive end is on top.", "in_order": [{"state": "the surface before the step", "is": "a minimum", "bonded_neighbours_Å": {"As4": "In7 2.61, In8 2.61, In16 2.65", "In8": "As20 2.60, As5 2.61, As4 2.61"}, "bader_charges_e": {"As4": -0.68, "In8": 0.74}, "gap_eV": {"r²SCAN+rVV10": 1.79, "HSE06-D3(BJ)": 2.13}, "band_edges_from_the_vacuum_eV": {"r²SCAN+rVV10": {"highest_filled": -5.36, "lowest_empty": -3.57}, "HSE06-D3(BJ)": {"highest_filled": -5.51, "lowest_empty": -3.38}}, "dipole_e_Å": 0.12}, {"state": "the arriving gas", "is": "a molecule of GaC₃H₉", "lengths_Å": {"Ga73–C74": 1.96}, "bonded_neighbours_Å": {"Ga73": "C78 1.96, C74 1.96, C82 1.96", "C74": "H76 1.09, H77 1.09, H75 1.09, Ga73 1.96"}, "bader_charges_e": {"Ga73": 1.31, "C74": -0.41}, "homo_lumo_gap_eV": {"r²SCAN+rVV10": 5.45, "HSE06-D3(BJ)": 6.18}}, {"state": "the adsorbed complex", "is": "a minimum off the path, the lowest that was found with the gas whole, which may lie at another site", "energy_eV": -1.06, "lengths_Å": {"Ga73–C74": 1.96, "Ga73–As5": 2.64, "H79–In2": 2.26}, "bonded_neighbours_Å": {"In2": "As10 2.62, As11 2.63, As14 2.63", "As5": "In8 2.61, In9 2.62, In17 2.67, Ga73 2.64", "Ga73": "C74 1.96, C82 2.00, C78 2.03, As5 2.64", "C74": "H77 1.09, H75 1.09, H76 1.09, Ga73 1.96", "H79": "C78 1.09"}, "bader_charges_e": {"In2": 0.83, "As5": -0.81, "Ga73": 1.26, "C74": -0.39, "H79": -0.06, "sum over the atoms from the gas": -0.11}, "gap_eV": {"r²SCAN+rVV10": 1.84, "HSE06-D3(BJ)": 2.19}, "dipole_e_Å": 0.13, "other_bonds_since_the_reactants": "As5–Ga73 formed"}, {"state": "the path's start", "is": "a minimum", "energy_eV": -0.79, "lengths_Å": {"Ga73–As4": 2.83, "C74–In8": 2.7, "Ga73–C74": 2.04}}, {"state": "the saddle", "is": "a saddle", "energy_eV": -0.65, "lengths_Å": {"Ga73–As4": 2.49, "C74–In8": 2.28, "Ga73–C74": 2.54}, "angles_deg": {"C74–Ga73–As4": 103, "Ga73–C74–In8": 77}, "imaginary_wavenumber_per_cm": 58, "bonded_neighbours_Å": {"As4": "Ga73 2.49, In7 2.60, In16 2.64, In8 2.71", "In8": "C74 2.28, As20 2.62, As5 2.64, As4 2.71", "Ga73": "C78 1.95, C82 1.96, As4 2.49", "C74": "H77 1.09, H75 1.09, H76 1.10, In8 2.28"}, "bader_charges_e": {"As4": -0.93, "In8": 0.9, "Ga73": 1.21, "C74": -0.48, "sum over the atoms from the gas": 0.01}, "gap_eV": {"r²SCAN+rVV10": 1.82, "HSE06-D3(BJ)": 2.17}, "dipole_e_Å": 0.39}, {"state": "the path's end", "is": "a minimum", "energy_eV": -1.14, "lengths_Å": {"Ga73–As4": 2.4, "C74–In8": 2.17, "Ga73–C74": 5.11}, "bonded_neighbours_Å": {"As4": "Ga73 2.40, In7 2.62, In16 2.67, In8 2.76", "In8": "C74 2.17, As5 2.63, As20 2.66, As4 2.76", "Ga73": "C82 1.96, C78 1.96, As4 2.40", "C74": "H77 1.09, H76 1.09, H75 1.09, In8 2.17"}, "bader_charges_e": {"As4": -0.86, "In8": 0.96, "Ga73": 1.13, "C74": -0.37, "sum over the atoms from the gas": -0.07}, "gap_eV": {"r²SCAN+rVV10": 1.84, "HSE06-D3(BJ)": 2.19}, "dipole_e_Å": 0.37}]}, "structures": {"about": "Positions in Å of the reacting groups and the atoms that hold them, with the vacuum along +z. The slab is periodic in its plane, so two bonded atoms may be printed a cell apart. The minima and saddles are r²SCAN+rVV10's.", "the path's start": "As4 2.11 4.19 16.22; As5 6.43 4.23 16.28; In7 -0.03 5.55 15.58; In8 4.29 5.61 15.67; In16 2.19 2.94 13.89; As20 4.29 7.50 13.86; Ga73 2.71 6.04 18.28; C74 4.22 7.31 17.77; H75 4.13 7.86 18.72; H76 5.26 6.98 17.75; H77 4.05 8.06 17.00; C78 3.24 4.70 19.60; H79 3.51 5.19 20.53; H80 2.42 4.00 19.80; H81 4.10 4.13 19.25; C82 0.96 6.96 18.23; H83 0.82 7.53 17.30; H84 0.13 6.26 18.37; H85 0.90 7.70 19.04", "the saddle": "As4 2.11 4.34 16.02; As5 6.42 4.24 16.28; In7 -0.10 5.61 15.51; In8 4.35 5.85 15.91; In16 2.20 2.83 13.85; As20 4.31 7.50 13.88; Ga73 2.61 5.25 18.29; C74 4.24 7.13 17.80; H75 4.37 6.76 18.83; H76 5.20 7.61 17.58; H77 3.47 7.89 17.77; C78 3.69 4.06 19.39; H79 3.98 4.56 20.32; H80 3.11 3.17 19.63; H81 4.59 3.76 18.86; C82 1.16 6.50 18.68; H83 1.05 7.23 17.87; H84 0.22 5.96 18.80; H85 1.36 7.06 19.60", "the path's end": "As4 2.21 4.49 15.97; As5 6.47 4.22 16.31; In7 -0.15 5.55 15.54; In8 4.52 5.99 16.15; In16 2.17 2.94 13.80; As20 4.32 7.44 13.93; Ga73 2.06 2.55 17.38; C74 4.16 7.18 17.93; H75 4.15 6.53 18.81; H76 4.96 7.92 18.05; H77 3.21 7.70 17.84; C78 3.77 1.81 17.98; H79 4.10 2.35 18.88; H80 3.67 0.76 18.26; H81 4.56 1.95 17.24; C82 0.33 1.80 17.93; H83 -0.09 2.41 18.74; H84 -0.40 1.83 17.12; H85 0.45 0.79 18.31"}, "run_times": ["relaxations with the learned potential PET-MAD and D3(BJ) (72 atoms): 22 s on 8 vCPUs (AMD EPYC).", "search for the step's paths with the learned potential PET-MAD and D3(BJ) (85 atoms): 1,108 s on 16 vCPUs (AMD EPYC).", "r²SCAN+rVV10 relaxation in our DFT code, with the learned potential PET-MAD choosing the steps, 3 runs (72 to 85 atoms): 62 to 161 s each on 16 vCPUs (AMD EPYC).", "r²SCAN+rVV10 single point in our DFT code, with a search for lower electronic states, 6 runs (72 to 85 atoms): 103 to 146 s each on 16 vCPUs (AMD EPYC).", "r²SCAN+rVV10 relaxation of a molecule in our DFT code, with the learned potential PET-MAD choosing the steps (13 atoms): 19 s on 8 vCPUs (AMD EPYC).", "r²SCAN+rVV10 single point of a molecule in our DFT code, with a search for lower electronic states (13 atoms): 30 s on 8 vCPUs (AMD EPYC).", "r²SCAN+rVV10 search for saddles and their ends in our DFT code, with the learned potential PET-MAD choosing the steps (85 atoms): 990 s on 16 vCPUs (AMD EPYC).", "rev-vdW-DF2 single point of a molecule in our DFT code, with a search for lower electronic states (13 atoms): 15 s on 8 vCPUs (AMD EPYC).", "RPBE single point of a molecule in our DFT code, with a search for lower electronic states (13 atoms): 14 s on 8 vCPUs (AMD EPYC).", "HSE06-D3(BJ) single point of a molecule in our DFT code, with a search for lower electronic states (13 atoms): 25 s on 8 vCPUs (AMD EPYC).", "ωB97M-V single point of a molecule in our DFT code, with a search for lower electronic states (13 atoms): 55 s on 8 vCPUs (AMD EPYC).", "rev-vdW-DF2 single point in our DFT code, with a search for lower electronic states (72 atoms): 68 s on 16 vCPUs (AMD EPYC).", "RPBE single point in our DFT code, with a search for lower electronic states (72 atoms): 62 s on 16 vCPUs (AMD EPYC).", "HSE06-D3(BJ) single point in our DFT code, with a search for lower electronic states (72 atoms): 30 s on one H200.", "ωB97M-V single point in our DFT code, with a search for lower electronic states (72 atoms): 80 s on one H200.", "rev-vdW-DF2 single points on 3 structures in our DFT code, with a search for lower electronic states (85 atoms): 247 s on 16 vCPUs (AMD EPYC).", "RPBE single points on 3 structures in our DFT code, with a search for lower electronic states (85 atoms): 247 s on 16 vCPUs (AMD EPYC).", "HSE06-D3(BJ) single points on 3 structures in our DFT code, with a search for lower electronic states (85 atoms): 90 s on one H200.", "ωB97M-V single points on 3 structures in our DFT code, with a search for lower electronic states (85 atoms): 253 s on one H200.", "r²SCAN+rVV10 force constants by finite differences in our DFT code, 4 runs (72 to 85 atoms): 476 to 2,128 s each on 16 vCPUs (AMD EPYC).", "r²SCAN+rVV10 force constants by finite differences in our DFT code (13 atoms): 217 s on 8 vCPUs (AMD EPYC)."]}